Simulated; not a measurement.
{"material": "amorphous SiO₂/largely crystalline HfO₂ with an oxide layer of 50% In and 50% U", "family": "dipole layers between amorphous silica and largely crystalline hafnia", "design": {"dopant": "U", "codopant": "In", "share": 50}, "added_cations_1e14_per_cm2": {"In": 3.63, "U": 3.63}, "method": "Learned potentials made this structure. NEP89 quenched the two films, and PET-MAD relaxed them, and then, with every mass set to 25 u, melted the middle of the stack at 5000 K, held it at 3200 K for 4.5 ps, cooled it to 1400 K in 9 ps and then to 100 K, and relaxed it. r²SCAN at 500 eV (PAW, Γ point, dipole correction) then relaxed it for up to 12 steps, towards 0.12 eV/Å. Atoms tagged 0 stayed where the potentials put them, and those tagged 2 moved as one body. The undoped stacks' and crystalline oxides' values were calculated beforehand in the DFT code, with the same PAW files. A threshold shift is the vacuum step of a blank, which is the same stack with a layer of HfO₂, less this stack's.", "check_against_measurements": "This method missed its check: for six elements, differences between mean shifts were 0.32 V off, where 0.25 was allowed and predicting no change gives 0.44. That supports a large change's direction, and not its size. The other quantities are unchecked. No measured shift was compared for In. No measured shift was compared for U.", "limits": "There is no silicon channel, gate metal or fixed charge, and the layer was put at the interface by hand. The potentials have no explicit long-range electrostatics. PET-MAD's energies favour large dipoles more than r²SCAN's do, so it probably exaggerates differences between layers. The slab's free faces can set its gap. The melt's height is fixed by an assumed volume for each oxide, which the added thickness mostly repeats.", "note": "This is one small glass. Its step scatters from glass to glass by 0.6 to 1.2 V, depending on the layer, so only the mean of many is a prediction. A state's shares are as the DFT code divides it among the atoms, and another division would give other shares.", "zero_of_the_shifts": "The blank only adds HfO₂ to HfO₂, which should shift nothing, yet its vacuum step lies 0.26 ± 0.05 V from that of the stack with no layer, for an unknown cause. So the zero of these shifts is unsure by about that much, and those from the blank were mostly more negative than the measured ones. This layer's mean shift is negative from the blank and positive from the stack with no layer, so the calculation doesn't show which way it moves a threshold.", "threshold_shift_of_all_cells_V": {"mean": -0.14, "standard_error": 0.062, "cells": 125, "mean_from_the_stack_with_no_layer": 0.115}, "r2SCAN": {"vacuum_step_hafnia_less_silica_eV": -0.331, "slab_gap_eV": 0.852, "highest_filled_state_shares": {"Si": 0.01, "O": 0.91, "Hf": 0.02, "U": 0.06, "In": 0.0}, "lowest_empty_state_shares": {"Si": 0.0, "O": 0.08, "Hf": 0.0, "U": 0.92, "In": 0.0}, "threshold_shift_V": -1.811, "largest_force_left_eV_per_angstrom": 0.075, "dopants": {"In": {"effective_coordination_number": 4.43, "oxygen_bond_angstrom": 2.111, "share_of_its_oxygens_on_Si": 0.61, "share_of_its_oxygens_on_Hf": 0.22}, "U": {"effective_coordination_number": 3.7, "oxygen_bond_angstrom": 1.949, "share_of_its_oxygens_on_Si": 0.19, "share_of_its_oxygens_on_Hf": 0.31}}, "Si_O_Si_bridges": 40, "oxygens_on_one_Si": 16, "O_O_bonds": 0}, "structure_from_the_learned_potentials": {"cell_angstrom": [10.5, 10.5, 30.0], "elements": "Si Si O O O Si O Si Si O O Si O O Si O O O O O O Si O O Si Si Si Si O O O Si O O O O Si O Si O O O O O Si O O O Si O O Si O Si O O Si O O O Si O Si O O O O O Si O Si O Hf O Hf O O O O O O O O O Hf Hf Hf Hf O O O O O O O Hf Hf Hf O O O O O Hf Hf O O O O Hf O Hf O O O Hf O Hf Hf O Hf O O Hf O O O O Hf Hf Hf O Hf O O O O O Hf O Hf O O O U O O O U In O U O O O O O O O O O In O In O U O O In O", "tags": "11010011101110000100101101000010011000100000001101111100010111110011101111111111112121212122211211222122222122221212212212121221212111212111122211111111111111111111111111", "positions_angstrom": [[5.824, 4.014, 16.035], [5.691, 7.494, 9.521], [6.332, 1.3, 5.219], [1.964, 4.756, 17.364], [5.314, 8.679, 8.426], [4.929, 1.329, 6.072], [1.11, 8.877, 12.451], [8.817, 4.114, 10.514], [0.815, 9.683, 13.86], [9.841, 3.925, 6.946], [8.577, 5.614, 11.131], [9.79, 7.707, 15.85], [9.229, 1.111, 15.513], [1.359, 10.039, 5.465], [8.41, 9.022, 7.413], [3.289, 8.158, 5.646], [5.456, 6.79, 6.442], [8.076, 2.809, 11.133], [3.045, 9.826, 7.658], [9.927, 9.384, 6.984], [4.453, 6.542, 10.023], [8.284, 3.799, 7.407], [2.665, 2.631, 10.551], [10.386, 8.811, 14.853], [10.483, 0.13, 6.11], [0.919, 5.986, 17.693], [7.74, 1.018, 5.993], [6.879, 6.454, 7.136], [4.402, 2.863, 6.152], [0.426, 1.409, 6.981], [2.321, 9.795, 14.506], [3.821, 6.833, 6.425], [3.861, 0.31, 5.382], [6.828, 1.748, 13.034], [9.315, 0.612, 18.197], [8.003, 7.577, 6.808], [0.567, 2.962, 7.372], [3.082, 6.84, 7.903], [1.404, 3.638, 10.176], [7.867, 2.301, 6.98], [8.279, 9.181, 9.005], [9.19, 0.723, 5.239], [6.716, 6.516, 8.756], [3.444, 5.372, 5.798], [4.472, 10.071, 8.432], [1.948, 3.514, 6.798], [0.221, 0.648, 13.508], [4.019, 0.192, 9.869], [2.856, 9.693, 6.028], [4.976, 9.555, 14.449], [0.976, 2.652, 15.04], [3.376, 5.756, 9.08], [6.401, 8.292, 10.726], [7.533, 3.02, 13.769], [8.104, 3.951, 8.999], [0.556, 2.949, 8.99], [3.469, 4.04, 6.748], [6.11, 7.0, 13.478], [7.447, 10.14, 6.775], [5.588, 8.524, 17.185], [6.882, 1.73, 11.41], [3.768, 7.208, 15.321], [10.19, 1.873, 14.488], [1.312, 7.181, 18.738], [3.98, 4.497, 8.253], [5.157, 0.792, 7.606], [2.119, 5.135, 9.943], [7.321, 0.253, 10.888], [3.891, 1.518, 10.862], [7.414, 4.981, 6.712], [7.758, 9.224, 10.548], [8.841, 8.531, 11.528], [7.531, 6.307, 20.631], [9.14, 8.287, 17.221], [7.454, 0.992, 20.733], [2.277, 10.494, 20.866], [4.06, 10.168, 19.079], [10.15, 6.523, 13.126], [7.452, 2.37, 19.274], [9.301, 5.174, 20.968], [5.781, 5.231, 20.952], [2.71, 5.225, 13.738], [2.268, 9.454, 24.773], [5.836, 7.736, 21.131], [2.266, 2.77, 23.247], [2.398, 3.618, 19.415], [5.766, 8.018, 23.253], [9.098, 9.244, 19.109], [4.016, 6.615, 22.767], [9.334, 7.755, 20.784], [9.268, 9.45, 24.778], [7.516, 9.137, 22.96], [2.266, 1.394, 24.72], [9.194, 10.441, 20.88], [5.703, 10.416, 21.001], [4.018, 0.104, 24.345], [2.398, 8.96, 19.426], [9.191, 3.688, 19.452], [2.267, 6.644, 24.722], [0.517, 9.137, 22.957], [0.519, 6.616, 22.766], [9.018, 3.17, 17.398], [0.516, 3.887, 22.954], [5.766, 2.77, 23.247], [7.518, 0.103, 24.346], [2.264, 4.202, 24.774], [7.515, 6.617, 22.767], [2.34, 2.506, 21.141], [4.015, 1.366, 22.763], [7.517, 5.354, 24.346], [0.519, 1.365, 22.762], [9.267, 2.769, 23.247], [7.492, 4.894, 19.137], [5.768, 4.198, 24.776], [7.342, 7.572, 19.003], [4.016, 5.354, 24.348], [7.518, 1.365, 22.763], [5.672, 8.939, 19.478], [0.517, 5.353, 24.345], [9.267, 6.64, 24.72], [0.458, 1.015, 20.599], [4.017, 3.888, 22.959], [2.182, 7.735, 21.118], [9.267, 8.019, 23.251], [0.56, 9.77, 19.292], [4.02, 9.14, 22.956], [9.267, 1.389, 24.716], [0.403, 6.571, 16.267], [2.268, 8.02, 23.25], [4.009, 1.068, 20.667], [0.518, 0.104, 24.343], [2.612, 9.074, 17.221], [3.991, 6.257, 20.663], [4.046, 7.627, 19.264], [5.766, 9.448, 24.781], [7.272, 10.149, 19.117], [9.267, 4.2, 24.774], [5.72, 2.484, 21.122], [5.745, 3.738, 19.471], [9.259, 2.45, 21.111], [0.442, 6.403, 20.622], [5.768, 1.388, 24.714], [7.517, 3.888, 22.957], [5.764, 6.639, 24.722], [7.91, 1.613, 17.108], [2.106, 5.174, 20.692], [10.374, 5.304, 18.744], [6.982, 3.047, 15.311], [4.005, 9.267, 16.007], [2.336, 4.019, 15.436], [9.165, 2.944, 13.735], [0.041, 7.156, 11.43], [8.46, 6.973, 15.211], [3.962, 2.384, 19.136], [6.173, 5.589, 15.955], [0.449, 7.588, 9.758], [4.074, 4.879, 19.156], [6.968, 4.422, 13.201], [0.589, 2.611, 19.254], [6.546, 0.502, 16.588], [0.0, 4.068, 10.974], [3.461, 9.457, 12.71], [3.564, 0.886, 12.292], [8.019, 6.159, 13.268], [5.865, 3.327, 17.458], [4.443, 6.107, 13.779], [3.656, 7.491, 12.484], [4.421, 3.951, 15.201], [7.127, 7.121, 16.947], [5.408, 2.17, 10.82]]}, "structure_after_r2SCAN": {"cell_angstrom": [10.5, 10.5, 30.0], "elements": "Si Si O O O Si O Si Si O O Si O O Si O O O O O O Si O O Si Si Si Si O O O Si O O O O Si O Si O O O O O Si O O O Si O O Si O Si O O Si O O O Si O Si O O O O O Si O Si O Hf O Hf O O O O O O O O O Hf Hf Hf Hf O O O O O O O Hf Hf Hf O O O O O Hf Hf O O O O Hf O Hf O O O Hf O Hf Hf O Hf O O Hf O O O O Hf Hf Hf O Hf O O O O O Hf O Hf O O O U O O O U In O U O O O O O O O O O In O In O U O O In O", "tags": "11010011101110000100101101000010011000100000001101111100010111110011101111111111112121212122211211222122222122221212212212121221212111212111122211111111111111111111111111", "positions_angstrom": [[5.229, 3.764, 16.153], [5.668, 7.481, 9.52], [6.332, 1.3, 5.219], [1.388, 4.447, 17.587], [5.314, 8.679, 8.426], [4.929, 1.329, 6.072], [0.75, 8.779, 12.8], [8.706, 4.06, 10.564], [0.402, 9.553, 14.224], [9.841, 3.925, 6.946], [8.383, 5.498, 11.273], [9.303, 7.395, 16.007], [8.431, 0.963, 15.534], [1.359, 10.039, 5.465], [8.41, 9.022, 7.413], [3.289, 8.158, 5.646], [5.456, 6.79, 6.442], [7.937, 2.758, 11.154], [3.045, 9.826, 7.658], [9.927, 9.384, 6.984], [4.425, 6.541, 10.028], [8.284, 3.799, 7.407], [2.563, 2.58, 10.648], [10.016, 8.6, 15.201], [10.483, 0.13, 6.11], [0.302, 5.643, 17.886], [7.74, 1.018, 5.993], [6.879, 6.454, 7.136], [4.402, 2.863, 6.152], [0.426, 1.409, 6.981], [1.923, 9.775, 14.798], [3.821, 6.833, 6.425], [3.861, 0.31, 5.382], [6.655, 1.576, 13.06], [8.556, 0.043, 18.026], [8.003, 7.577, 6.808], [0.567, 2.962, 7.372], [3.082, 6.84, 7.903], [1.351, 3.62, 10.21], [7.867, 2.301, 6.98], [8.279, 9.181, 9.005], [9.19, 0.723, 5.239], [6.716, 6.516, 8.756], [3.444, 5.372, 5.798], [4.472, 10.071, 8.432], [1.948, 3.514, 6.798], [-0.271, 0.473, 13.842], [3.971, 0.171, 9.852], [2.856, 9.693, 6.028], [4.53, 9.439, 14.657], [0.39, 2.416, 15.446], [3.352, 5.746, 9.088], [6.379, 8.259, 10.729], [7.117, 2.862, 13.936], [8.104, 3.951, 8.999], [0.556, 2.949, 8.99], [3.469, 4.04, 6.748], [5.633, 6.776, 13.506], [7.447, 10.14, 6.775], [5.084, 8.163, 17.42], [6.762, 1.66, 11.447], [3.422, 7.15, 15.444], [9.619, 1.711, 14.756], [0.662, 6.86, 18.91], [3.98, 4.497, 8.253], [5.157, 0.792, 7.606], [2.112, 5.086, 9.946], [7.256, 0.224, 10.862], [3.759, 1.407, 10.926], [7.414, 4.981, 6.712], [7.72, 9.206, 10.539], [8.787, 8.497, 11.521], [6.919, 5.907, 20.836], [8.599, 7.808, 17.418], [6.836, 0.612, 20.934], [1.694, 10.086, 21.056], [3.493, 9.793, 19.262], [9.769, 6.466, 13.312], [6.838, 1.953, 19.423], [8.692, 4.785, 21.144], [5.162, 4.829, 21.131], [2.159, 5.168, 13.977], [1.651, 9.046, 24.97], [5.236, 7.326, 21.328], [1.649, 2.362, 23.445], [1.78, 3.231, 19.583], [5.148, 7.611, 23.45], [8.523, 8.881, 19.279], [3.399, 6.208, 22.964], [8.732, 7.383, 20.985], [8.65, 9.043, 24.975], [6.899, 8.73, 23.158], [1.648, 0.986, 24.917], [8.625, 10.103, 20.98], [5.09, 10.014, 21.221], [3.401, -0.303, 24.542], [1.794, 8.597, 19.589], [8.571, 3.3, 19.617], [1.649, 6.237, 24.92], [-0.101, 8.73, 23.155], [-0.098, 6.209, 22.964], [8.339, 2.791, 17.566], [-0.101, 3.48, 23.152], [5.149, 2.363, 23.445], [6.9, -0.304, 24.543], [1.647, 3.795, 24.971], [6.898, 6.21, 22.964], [1.713, 2.105, 21.308], [3.398, 0.959, 22.961], [6.9, 4.946, 24.544], [-0.098, 0.958, 22.959], [8.65, 2.362, 23.444], [6.878, 4.504, 19.331], [5.151, 3.791, 24.974], [6.762, 7.175, 19.197], [3.399, 4.946, 24.546], [6.901, 0.958, 22.96], [5.084, 8.543, 19.703], [-0.1, 4.946, 24.543], [8.65, 6.233, 24.918], [-0.097, 0.659, 20.81], [3.4, 3.48, 23.157], [1.56, 7.35, 21.291], [8.65, 7.612, 23.449], [-0.023, 9.506, 19.394], [3.402, 8.733, 23.154], [8.649, 0.982, 24.913], [-0.136, 6.191, 16.405], [1.65, 7.613, 23.448], [3.417, 0.681, 20.86], [-0.1, -0.303, 24.541], [2.184, 8.76, 17.374], [3.358, 5.871, 20.86], [3.436, 7.25, 19.468], [5.149, 9.04, 24.979], [6.685, 9.748, 19.36], [8.65, 3.793, 24.972], [5.118, 2.087, 21.297], [5.126, 3.366, 19.651], [8.629, 2.078, 21.292], [-0.184, 6.026, 20.825], [5.15, 0.98, 24.912], [6.9, 3.48, 23.155], [5.147, 6.232, 24.92], [7.173, 1.268, 17.242], [1.465, 4.784, 20.849], [9.735, 4.944, 18.893], [6.363, 2.803, 15.391], [3.664, 9.187, 16.312], [1.739, 3.869, 15.604], [8.757, 2.912, 13.982], [-0.118, 7.071, 11.691], [7.974, 6.762, 15.265], [3.355, 2.001, 19.309], [5.625, 5.338, 16.038], [0.466, 7.495, 10.083], [3.45, 4.492, 19.362], [6.55, 4.233, 13.297], [-0.04, 2.211, 19.42], [5.607, 0.243, 16.805], [-0.086, 4.067, 10.974], [3.061, 9.359, 13.004], [3.338, 0.699, 12.292], [7.601, 5.958, 13.341], [5.276, 3.081, 17.584], [3.954, 5.972, 13.947], [3.15, 7.352, 12.641], [3.812, 3.728, 15.35], [6.634, 6.766, 17.129], [5.263, 2.091, 10.925]]}, "run_times": ["melt and quench of 2 cells with the learned potential PET-MAD, 64 runs (170 atoms): 2,720 to 5,560 s each on 4 vCPUs (AMD EPYC, Intel Xeon).", "r²SCAN relaxation, 128 runs (170 atoms): 458 to 3,159 s each on 16 vCPUs (AMD EPYC, Intel Xeon).", "HSE06 single point, 4 runs (170 atoms): 828 to 1,350 s each on 16 vCPUs (AMD EPYC, Intel Xeon)."]}